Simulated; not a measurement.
{"formula": "BaY3Ru", "space_group": "P6_3/mmc", "property": "orbital make-up of the electronic states", "method": {"name": "r²SCAN, with Löwdin's projections of the states", "program": "our DFT code", "known_error": "In our tests on 61 crystals, our DFT code and VASP agreed within 0.05 eV on a centre and 1 point on a share nine times in ten, but another choice of orbitals often changes a share by 10 to 60% of itself, and typically moves a centre by 0.1 eV, or by 0.3 for an early metal's d and 0.7 for a metal's p."}, "notes": ["Our DFT code projects the states on free atoms' orbitals, made orthogonal by Löwdin's method, and our own script averages over energy, so counts and shares are approximate.", "A shell's centre is the mean energy of the middle 80% of its filled states, over all its element's atoms, and its marks are the means around their 10% and 90% points. Its count includes its share of the bonds, so a formally empty shell has one too.", "Energies are from the Fermi level, and states are counted down to −12 eV, or −17 for Ba 5p and Y 4d. A shell may have gaps between its marks, so its centre is a mean and needn't be a level. Weight in a distant band can pull a mark far out, and the centre too.", "Densities of states are of both spins, and are converged to about 5%, except beside narrow peaks and in dips. Those at the Fermi level are averaged over about 0.1 eV, so beside a steep edge they take in its tail.", "The rest of the states lies in shells that aren't named, such as most elements' outer s, or in no orbital, as between the atoms. Most metals' empty p shells aren't projected on, so their neighbours' counts and shares take in part of that weight.", "The empty d shell of Ba is projected on for the shares, and not for the counts.", "The d shells of Ba and Y are wide enough to take in part of the neighbours' states, so their weight in the filled states and at the Fermi level can be too high.", "These states are calculated without spin–orbit coupling, which would split Ba 5p."], "caution": "The crystal's structure or ground state is in some doubt; see the notes after the results.", "values": {"filled_shells": {"Ba 5p": {"electrons_per_atom": 5.9, "centre_eV": -14.06, "lower_mark_eV": -14.1, "upper_mark_eV": -14.0}, "Y 4d": {"electrons_per_atom": 2.0, "centre_eV": -1.41, "lower_mark_eV": -2.9, "upper_mark_eV": -0.2}, "Ru 4d": {"electrons_per_atom": 7.5, "centre_eV": -2.26, "lower_mark_eV": -3.0, "upper_mark_eV": -1.4}}, "states_at_the_fermi_level_per_eV_per_atom": 0.79, "mean_states_per_eV_per_atom_in_ranges_from_the_fermi_level": {"−1.5 to 0 eV": 0.86, "−0.3 to 0 eV": 0.91, "0 to 0.3 eV": 0.77, "0 to 1.5 eV": 1.01}, "shares_at_the_fermi_level_percent": {"Y 4d": 55, "Ba 5d": 23, "Ru 4d": 6, "the rest": 16}, "states_at_the_fermi_level_per_eV_per_atom_of_its_element": {"Ba 5d": 0.91, "Y 4d": 0.73, "Ru 4d": 0.24}}, "structure": {"cell": {"a": 7.899, "c": 6.282}, "sites": [["Ba", "2c", "1/3", "2/3", 0.25], ["Y", "6h", 0.8365, 0.673, 0.25], ["Ru", "2a", 0, 0, 0]], "relaxed_in": "r²SCAN", "starting_structure": "a calculated one from the Alexandria database"}, "ground_state": {"method": "r²SCAN", "program": "our DFT code", "energy_above_hull_meV_per_atom": 58, "magnetic_order": "ferromagnetic", "kind_of_order_is_decided_in_this_method": false}, "notes_on_the_results": {"notes": ["Within 1.5 eV of the Fermi level the density of states, per eV and atom and averaged over about 0.1 eV, is highest (1.98) at +0.90 eV. It stays above half of that from +0.68 to +1.13 eV. Within 1.5 eV of the Fermi level it is lowest (0.61) at −1.20 eV.", "The remaining notes are on the crystal's structure and ground state.", "The magnetic order is undecided, since a rougher run with opposed spins, which are slight within the atomic spheres, ended near or below parallel spins and wasn't followed up. DFT often gives a metal weak moments that the real one lacks, so this one's may not be real."]}, "run_times": {"this_property": ["Our DFT code, r²SCAN single point with density of states, 4 runs (10 atoms, 150 k-points, 1,100-point k-mesh for the density of states, spin-polarised): 25 to 85 s each on 16 vCPUs, summing to 3.6 min.", "Of these, the runs added for the analysis of the shells (methods run: r²SCAN) used 25 vCPU-minutes.", "Of these, the runs added for the analysis of the Fermi level (methods run: r²SCAN) used 34 vCPU-minutes.", "A calculation may also rest on runs that weren't added for it."]}}